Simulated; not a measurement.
{"reaction": "[Pt(NH₃)₂(H₂O)₂]²⁺ + NH₃ ⇌ [Pt(NH₃)₃(H₂O)]²⁺ + H₂O", "what": "Binding of NH₃, to give Pt(II) with 3 × ammonia, at a net charge of +2", "ligand": {"name": "ammonia", "as_a_neutral_molecule": "NH₃", "SMILES_without_its_movable_protons,_and_with_its_donors_numbered": "[NH3:1]"}, "about": "An equilibrium in water at 25 °C and infinite dilution, of the sort that decides what wet etches, cleans and polishes dissolve and keep in solution. A complex here has one central atom, and is given in its lowest form found, with whatever number of bound waters that has. Ions and ligands are crossed to fill series, so many of these species would really precipitate, polymerise or react further, or form too slowly to be seen, and none of that is considered.", "series": ["Binding of NH₃, to give M(II) with 3 × ammonia, at a net charge of +2", "Binding of L, with a charge of 0, to give Pt(II) with 3 × L, at a net charge of +2", "Binding of NH₃, to give Pt(II) with n × ammonia, at a net charge of +2"], "method": {"solvent": "There are two models of the water, both inside a continuum. The fuller one gives each solute 12 explicit outer waters, beyond any that are bound to its centre. The other has no outer waters. The continuum has no hydrogen bonds, and hydrates small or highly charged ions too weakly, so without outer waters a reaction that neutralises charge is often too favourable by many powers of ten.", "structures": "The learned potential OrbMol-v2, with a cheap continuum and corrections from DFT, searched the number of bound waters, the donors, the protons' places, the shape and the conformation. The lowest forms were then relaxed in B3LYP-D4 by PySCF, in C-PCM water with SMD's radii, with def2-SVP on H to F, def2-TZVP on heavier atoms (less the main groups' f functions), and diffuse functions on N, chalcogens and halogens. They were ranked by their free energy in ωB97M-V, the main method, less 8 kJ/mol for each bound water, which is our estimate of its gain from outer waters. The lowest was given outer waters, as were any close second and any likely form with one or two more bound waters, which may last only among outer ones. The lowest of those was then taken, by that method and the potential's vibrations, or by DFT's own where those were in doubt. It's used in every method. The model with no outer waters uses the form from which that cluster was begun, which needn't be its own lowest. Except under its clusters, a species is described below as it is with no outer waters.", "outer_waters": "The learned potential searched about 250 arrangements of the outer waters on that form, and B3LYP-D4 relaxed the whole of the likeliest cluster in which the solute keeps its protons and ligands. Its vibrations are from one-sided differences of DFT's forces, less the potential's estimate of their anharmonic error. A solute X has the chemical potential of X(H₂O)₁₂, less that of (H₂O)₁₂ at a twelfth of the liquid's concentration. One minimum so stands for the liquid's many arrangements. Bound waters may come off as it relaxes, which leaves more than 12 outer ones, and those further ones are subtracted at water's own chemical potential. The solute's conformation isn't searched again among the waters, so it may keep an inner hydrogen bond that they would really open. A free ligand, or an ion with only water's ligands, usually has the mean of two or three independent searches. Any CCSD(T) value with outer waters is ωB97M-V's, plus what CCSD(T) changes in the reaction without them, in which each proton is for this counted as H₃O⁺ less H₂O. There is none if a species has another form among the waters.", "free_energies": "All methods share the terms for nuclear motion: a rigid rotor with B3LYP-D4's unscaled harmonic vibrations, from differences of its forces, with Grimme's free-rotor entropy for modes under about 100 cm⁻¹. Small imaginary wavenumbers, which waters' nearly free turns often give, count as real. The terms include the spin's multiplicity and the symmetry number, which for a complex and its clusters is that of its donors on the nearest ideal polyhedron, halved if it's chiral and its ligand isn't. A linear complex has the whole molecule's, if that is larger. Other forms, conformers and orbital degeneracy aren't counted. Solutes are at 1 mol/L, and water is the pure liquid.", "energies": "Final energies are single points by PySCF, in the def2-TZVPD basis with density fitting, in SMD's continuum of water at 25 °C, with SMD18's radii for Br and I and at least 2 Å for each metal. Elements past Kr have def2's scalar-relativistic core potentials, and there is no other relativity, no spin–orbit coupling and no counterpoise correction. The second continuum is C-PCM, with 1.2 times the van der Waals radii (1.32 Å for H, and at least 2.4 Å for metals) and no surface tensions. The values in a vacuum are on the same structures. There most ions with two or more negative charges don't bind their last electrons, which only the basis holds in. CCSD(T) is a composite estimate of its basis limit in a vacuum, with ωB97M-V's solvation energy added: Hartree–Fock in quadruple zeta, MP2's correlation extrapolated from triple and quadruple zeta (both by PySCF), and Psi4's DLPNO-CCSD(T) less its local MP2 in triple zeta, with its normal cut-offs, but for a tight one on pairs and looser ones on triples. The bases are jun-cc-pV(n+d)Z for H, B to F and Al to Cl, cc-pwCVnZ for the d block, and aug-cc-pwCVnZ less its highest diffuse shell for the heavier p block, with core potentials from Cu on. The d block's outer cores and the heavier p block's d shells are correlated, and other cores are frozen. On 14 small reactions of ours, the local approximation was 0.014 eV (0.6% of their mean size) from canonical CCSD(T) on average, and at most 0.04 eV (3%), and bound every complex a little too weakly.", "water": "With outer waters, a water molecule's chemical potential is the step from (H₂O)₁₂ to (H₂O)₁₃, by the means of about 16 searches of each. Without them, it's that of one molecule in the continuum, at 55.34 mol/L.", "properties": "Charges, spins and Wiberg's bond orders are of ωB97M-V's orbitals in SMD, in intrinsic atomic orbitals that are built on the free atoms' Hartree–Fock orbitals. The frontier levels are that calculation's too, where the lowest empty one is often a diffuse state, and the dipole is about the centre of mass.", "tests": "Of 464 species that were searched again with twice the starts, 13 came out over 14 kJ/mol lower with outer waters, which is 2.5 powers of ten in a constant, and 13 as much higher. The largest fall was 25 kJ/mol. Of 925 searches of outer waters on ions that had several, 1 ended over 25 kJ/mol above their middle one, or the lower of two. Such a stray is left out, but wouldn't be noticed in a complex with a ligand, which nearly always has only one. In 189 reactions with no outer waters, ωB97M-V/def2-QZVPPD was 2.9 kJ/mol from the main method on average (4.2% of their free energies' mean size). In 189 reactions with no outer waters, ωB97M-V by Psi4 was 0.9 kJ/mol from the main method on average (1.3% of their free energies' mean size).", "runs": "The runs below include those on rival forms, whose warnings needn't apply to the forms that are used."}, "results": [{"model": "with 12 outer waters", "equation": "[Pt(NH₃)₂(H₂O)₂]²⁺ + NH₃ ⇌ [Pt(NH₃)₃(H₂O)]²⁺ + H₂O", "known_error": "Against 553 binding constants that were measured, or follow from measured constants, ωB97M-V's values with 12 outer waters were 2.5 powers of ten off on average (50% of their mean size), with a mean error of +1.8. The other methods' average misses were: PBE0-D3(BJ) 3.3, r²SCAN-D4 2.9, CCSD(T) 2.5 (on 131). Between like-charged cases that differ only in the ion or the ligand, the 2741 changes were off by 67% of their measured mean size, and 92% of the 1754 of a power of ten or more had the right sign. Within one oxidation state, the 2708 changes were off by 67% of their measured mean size, and 92% of the 1736 of a power of ten or more had the right sign. The check of ωB97M-V, whose marks were 2 powers of ten, 50% and 85%, was missed. For the 270 with a ligand that we class, like this one, as binding by one donor, the mean error was +0.3, with a standard deviation of 1.9. For the 78 with this case's charges, the mean error was +2.4, with a standard deviation of 1.8. For the 23 with this ligand, the mean error was +1.3, with a standard deviation of 1.1. Too few have this ion to give an error for those.", "scatter": "Independent searches of one solute's outer waters scatter by about 6 kJ/mol, which here is a standard deviation of about 1.5 in the value.", "log₁₀ K of binding": {"ωB97M-V": 9.2, "PBE0-D3(BJ)": 9.6, "r²SCAN-D4": 9.6, "CCSD(T)": 10.1}, "agreement": "The 4 methods agree in sign, and span 0.9, or 10% of ωB97M-V's value. They share the structures and the model of the water, whose errors aren't in that spread."}, {"model": "with no outer waters", "equation": "[Pt(NH₃)₂(H₂O)₂]²⁺ + NH₃ ⇌ [Pt(NH₃)₃(H₂O)]²⁺ + H₂O", "known_error": "Against 553 binding constants that were measured, or follow from measured constants, ωB97M-V's values with no outer waters were 9.3 powers of ten off on average (185% of their mean size), with a mean error of +9.3. The other methods' average misses were: PBE0-D3(BJ) 10.0, r²SCAN-D4 10.1, LC-ωPBE-D3(BJ) 10.4, CCSD(T) 9.1 (on 188). Between like-charged cases that differ only in the ion or the ligand, the 2741 changes were off by 121% of their measured mean size, and 93% of the 1754 of a power of ten or more had the right sign. Within one oxidation state, the 2708 changes were off by 120% of their measured mean size, and 93% of the 1736 of a power of ten or more had the right sign. The check of ωB97M-V, whose marks were 2 powers of ten, 50% and 85%, was missed. For the 270 with a ligand that we class, like this one, as binding by one donor, the mean error was +6.9, with a standard deviation of 5.1. For the 78 with this case's charges, the mean error was +4.3, with a standard deviation of 3.5. For the 23 with this ligand, the mean error was +3.0, with a standard deviation of 1.5. Too few have this ion to give an error for those.", "log₁₀ K of binding": {"ωB97M-V": 13.4, "PBE0-D3(BJ)": 14.6, "r²SCAN-D4": 13.9, "LC-ωPBE-D3(BJ)": 14.5, "CCSD(T)": 14.3}, "agreement": "The 5 methods agree in sign, and span 1.2, or 9% of ωB97M-V's value. They share the structures and the model of the water, whose errors aren't in that spread.", "in_another_continuum": {"ωB97M-V in C-PCM": 13.9}}], "free_energy's_parts_kJ_per_mol": {"ωB97M-V energy in a vacuum": -93.6, "ωB97M-V SMD solvation": 6.7, "B3LYP-D4 nuclear motion, with spin and symmetry": 10.4, "total with no outer waters": -76.4, "ωB97M-V change to the model with outer waters": 24.1, "total with 12 outer waters": -52.3}, "species": [{"species": "[Pt(NH₃)₂(H₂O)₂]²⁺", "spin": "singlet", "spins_tried": ["singlet"], "coordination_number": 4, "shape": "square planar", "opposite_each_other": ["H₂O and NH₃", "H₂O and NH₃"], "bonds_to_the_centre": [{"donor": "NH₃", "B3LYP-D4_lengths_Å": [2.026, 2.026], "ωB97M-V_bond_orders": [0.52, 0.52]}, {"donor": "H₂O", "B3LYP-D4_lengths_Å": [2.089, 2.09], "ωB97M-V_bond_orders": [0.3, 0.3]}], "ωB97M-V_charges_e": {"Pt": 0.85, "NH₃, on average": 0.36, "H₂O, on average": 0.21}, "most_positive_proton": {"on": "O", "ωB97M-V_charge_e": 0.452, "B3LYP-D4_bond_length_Å": 0.975}, "ωB97M-V_levels_eV": {"highest filled": -9.982, "lowest empty": 0.56}, "ωB97M-V_dipole_D": 0.51, "ωB97M-V_SMD_solvation_energy_kJ_per_mol": -908.4, "CCSD_T1_diagnostic": 0.0137, "B3LYP-D4_zero_point_energy_kJ_per_mol": 343.3, "symmetry_number": 2, "searched": {"relaxations by the learned potential": 352, "constitutions ranked by DFT": 6, "forms that DFT began to relax": 6}, "its_clusters_with_outer_waters": [{"hydrogen_bonds_given_to_the_outer_waters": 8, "hydrogen_bonds_taken_from_them": 2, "ωB97M-V_charge_on_them_e": 0.45, "B3LYP-D4_bonds_to_the_centre_Å": {"NH₃": [2.03, 2.039], "H₂O": [2.073, 2.088]}, "ωB97M-V_chemical_potential_less_that_with_no_outer_waters_kJ_per_mol": -24.3}]}, {"species": "NH₃", "spin": "singlet", "most_positive_proton": {"on": "N", "ωB97M-V_charge_e": 0.304, "B3LYP-D4_bond_length_Å": 1.023}, "ωB97M-V_most_negative_donor's_charge_e": -0.91, "ωB97M-V_levels_eV": {"highest filled": -10.225, "lowest empty": 1.528}, "ωB97M-V_dipole_D": 2.06, "ωB97M-V_SMD_solvation_energy_kJ_per_mol": -13.8, "CCSD_T1_diagnostic": 0.0081, "B3LYP-D4_zero_point_energy_kJ_per_mol": 88.7, "symmetry_number": 3, "searched": {"relaxations by the learned potential": 88, "constitutions ranked by DFT": 1, "forms that DFT began to relax": 1}, "its_clusters_with_outer_waters": [{"hydrogen_bonds_given_to_the_outer_waters": 0, "hydrogen_bonds_taken_from_them": 1, "ωB97M-V_charge_on_them_e": -0.11, "ωB97M-V_chemical_potential_less_that_with_no_outer_waters_kJ_per_mol": 13.4}, {"hydrogen_bonds_given_to_the_outer_waters": 0, "hydrogen_bonds_taken_from_them": 1, "ωB97M-V_charge_on_them_e": -0.12, "ωB97M-V_chemical_potential_less_that_with_no_outer_waters_kJ_per_mol": 7.4}, {"hydrogen_bonds_given_to_the_outer_waters": 1, "hydrogen_bonds_taken_from_them": 1, "ωB97M-V_charge_on_them_e": -0.1, "ωB97M-V_chemical_potential_less_that_with_no_outer_waters_kJ_per_mol": 12.0}]}, {"species": "[Pt(NH₃)₃(H₂O)]²⁺", "spin": "singlet", "spins_tried": ["singlet"], "coordination_number": 4, "shape": "square planar", "opposite_each_other": ["H₂O and NH₃", "NH₃ and NH₃"], "bonds_to_the_centre": [{"donor": "NH₃", "B3LYP-D4_lengths_Å": [2.032, 2.063, 2.068], "ωB97M-V_bond_orders": [0.51, 0.43, 0.43]}, {"donor": "H₂O", "B3LYP-D4_lengths_Å": [2.091], "ωB97M-V_bond_orders": [0.3]}], "ωB97M-V_charges_e": {"Pt": 0.81, "NH₃, on average": 0.33, "H₂O": 0.22}, "most_positive_proton": {"on": "O", "ωB97M-V_charge_e": 0.452, "B3LYP-D4_bond_length_Å": 0.974}, "ωB97M-V_levels_eV": {"highest filled": -9.84, "lowest empty": 0.628}, "ωB97M-V_dipole_D": 2.42, "ωB97M-V_SMD_solvation_energy_kJ_per_mol": -884.7, "CCSD_T1_diagnostic": 0.0134, "B3LYP-D4_zero_point_energy_kJ_per_mol": 378.7, "symmetry_number": 2, "searched": {"relaxations by the learned potential": 352, "constitutions ranked by DFT": 6, "forms that DFT began to relax": 4}, "B3LYP-D4_harmonic_wavenumbers_cm⁻¹": "18 26 38 100 170 199 203 224 236 437 480 519 538 627 724 755 757 797 817 821 856 1300 1303 1334 1577 1579 1581 1585 1586 1587 1590 3425 3428 3431 3522 3527 3529 3530 3532 3535 3711 3778", "B3LYP-D4_atoms_Å": "Pt 0.000 0.000 0.000; N 1.630 -0.575 -1.070; H 2.512 -0.471 -0.557; H 1.724 -0.029 -1.933; H 1.561 -1.562 -1.344; N -1.193 -0.313 -1.660; H -2.188 -0.200 -1.437; H -1.081 -1.256 -2.050; H -0.982 0.350 -2.414; N 1.164 0.328 1.672; H 1.694 -0.504 1.952; H 1.846 1.082 1.527; H 0.586 0.599 2.475; O -1.653 0.592 1.136; H -2.064 1.412 0.808; H -2.365 -0.073 1.157", "its_clusters_with_outer_waters": [{"hydrogen_bonds_given_to_the_outer_waters": 6, "hydrogen_bonds_taken_from_them": 1, "ωB97M-V_charge_on_them_e": 0.29, "B3LYP-D4_bonds_to_the_centre_Å": {"NH₃": [2.039, 2.066, 2.069], "H₂O": [2.078]}, "ωB97M-V_chemical_potential_less_that_with_no_outer_waters_kJ_per_mol": 1.8}], "the_first_cluster's_B3LYP-D4_atoms_Å": "Pt 0.000 0.000 0.000; N 1.666 -0.690 -0.952; H 2.542 -0.486 -0.431; H 1.753 -0.259 -1.879; H 1.634 -1.703 -1.103; N -1.099 -1.537 -0.834; H -2.110 -1.433 -0.666; H -0.824 -2.451 -0.461; H -0.972 -1.565 -1.860; N 1.078 1.560 0.827; H 1.728 1.227 1.554; H 1.635 2.067 0.132; H 0.456 2.243 1.268; O -1.686 0.732 0.970; H -2.312 1.131 0.298; H -2.193 -0.016 1.417; O 2.920 2.713 4.394; H 3.549 3.353 4.027; H 2.039 3.145 4.314; O 0.439 -0.849 3.444; H 0.243 -1.119 2.530; H -0.094 -0.026 3.565; O -3.275 1.567 -0.982; H -2.637 1.659 -1.731; H -3.769 2.400 -0.936; O -0.750 -1.104 -3.759; H -0.957 -0.162 -3.578; H -1.469 -1.413 -4.330; O -3.042 -1.178 2.173; H -2.519 -1.987 2.287; H -3.181 -0.814 3.088; O -1.200 1.498 -2.791; H -0.895 2.289 -3.265; H -0.552 1.365 -2.070; O -1.080 1.461 3.634; H -1.304 1.499 2.683; H -0.610 2.300 3.843; O -3.188 0.009 4.603; H -2.475 0.658 4.390; H -3.984 0.540 4.755; O 2.914 0.323 3.009; H 2.921 1.171 3.513; H 2.066 -0.127 3.235; O 0.346 3.777 4.202; H 0.243 4.452 3.511; H 0.067 4.217 5.021; O -4.166 -1.084 -0.457; H -3.964 -1.134 0.498; H -3.985 -0.151 -0.691; O 4.042 -0.034 0.560; H 4.719 -0.724 0.626; H 3.691 0.076 1.479"}], "run_times": ["a search by a learned potential (OrbMol-v2, with a cheap continuum), with single points by B3LYP-D4 in C-PCM water in PySCF, 4 runs (3 to 19 atoms): 18 to 147 s each on 8 vCPUs (AMD EPYC, Intel Xeon).", "relaxation of the likeliest forms by B3LYP-D4 in C-PCM water, in PySCF, 4 runs (3 to 16 atoms): 17 to 172 s each on 4 vCPUs (AMD EPYC, Intel Xeon).", "a search by a learned potential (OrbMol-v2, with a cheap continuum), with single points and forces by B3LYP-D4 in C-PCM water in PySCF, 2 runs (18 to 19 atoms): 148 to 192 s each on 8 vCPUs (AMD EPYC).", "vibrations by B3LYP-D4 in C-PCM water, in PySCF, 3 runs (3 to 15 atoms): 5 to 319 s each on 4 vCPUs (AMD EPYC).", "def2-TZVPD single points in PySCF, in four functionals in SMD water, and in ωB97M-V also in C-PCM and a vacuum, 5 runs (3 to 16 atoms): 11 to 207 s each on 4 vCPUs (AMD EPYC, Intel Xeon).", "a search of outer waters by a learned potential (OrbMol-v2, with a cheap continuum), 5 runs (40 to 52 atoms): 514 to 1,042 s each on 32 vCPUs (AMD EPYC).", "relaxation with outer waters by B3LYP-D4 in C-PCM water, in PySCF, 5 runs (40 to 52 atoms): 252 to 1,246 s each on 16 vCPUs (AMD EPYC, Intel Xeon).", "vibrations with outer waters by B3LYP-D4 in C-PCM water, in PySCF, 7 runs (40 to 52 atoms): 763 to 1,803 s each on 32 vCPUs (AMD EPYC).", "def2-TZVPD single points in PySCF, in three functionals in SMD water, 2 runs (51 to 52 atoms): 776 to 1,007 s each on 16 vCPUs (AMD EPYC, Intel Xeon).", "def2-TZVPD single points in PySCF, in three functionals in SMD water, 3 runs (40 atoms): 663 to 699 s each on 8 vCPUs (AMD EPYC).", "vibrations by B3LYP-D4 in C-PCM water, in PySCF (16 atoms): 143 s on 16 vCPUs (AMD EPYC)."]}